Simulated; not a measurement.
{"formula": "ErAlGe", "space_group": "Cmcm", "property": "Seebeck coefficient against doping and temperature", "of": {"carriers": "electrons"}, "method": {"name": "Boltzmann equation at a constant relaxation time, on HSE06's bands without spin–orbit coupling, as our own script fitted them to its levels and r²SCAN's", "program": "Our DFT code and BoltzTraP2 26.3.1", "known_error": "In our tests on five undoped semimetals at 300 K, it had the wrong sign in two, and missed the measured coefficients by 8 to 79 μV/K, while it gave another, Fe₂VAl, a false gap of about 1 eV. In later tests with our DFT code on ScAs and WSi₂, whose bands overlap by over 1 eV, it had the right signs, and missed their small coefficients by up to 7 μV/K. Our only test on a doped crystal whose bands overlap by over 0.1 eV in r²SCAN was Cu₃SbSe₄, which is really a semiconductor, and there it missed measured coefficients by up to 370 μV/K. Those tests were with spin–orbit coupling."}, "notes": ["Each mass is that of one parabolic band with as many electrons and the same conductivity or Seebeck coefficient. Those are of the electrons alone, and count the undoped crystal's own among them. The Seebeck mass is null where no such band was found.", "The values without an axis are for grains of all orientations side by side.", "While one sign of carrier conducts, the coefficient depends on how the relaxation time changes with energy, and not on its length. The second set of values has scattering in proportion to the density of states, which in doped crystals missed measurements by more, nearly always falling short, and sometimes had the wrong sign. Among undoped semimetals it had the measured sign in CoSi, NbP, NbAs, TaAs and ScAs, but on r²SCAN's bands not in Fe₂VAl.", "Doping only moves the Fermi level in the static crystal's bands, which is crude at 10²¹ per cm³. Phonon drag and polarons are left out, and whether the crystal can be so doped or so heated isn't calculated.", "The remaining notes are on the crystal's structure and ground state.", "Er is calculated as trivalent, with its 4f electrons held in the core, so their moment and levels are left out. Its PAW file is pslibrary's, regenerated with an added f projector that was set by agreement with VASP."], "caution": "Some of these results are doubtful; see the notes after them.", "values": {"seebeck_coefficient_microvolt_per_K": null}, "structure": {"cell": {"a": 4.01, "b": 10.333, "c": 5.695}, "sites": [["Er", "4c", 0, 0.3104, 0.25], ["Al", "4a", 0, 0, 0], ["Ge", "4c", 0, 0.6071, 0.25]], "relaxed_in": "r²SCAN", "starting_structure": "a calculated one from the Materials Project"}, "ground_state": {"method": "r²SCAN", "program": "our DFT code", "energy_above_hull_meV_per_atom": 0, "magnetic_order_without_4f_moments": "none"}, "notes_on_the_results": {"notes": ["The interpolation misses further points by about 13 meV, which is more than our check allows. So the figures are only a guide, and aren't counted as this crystal's values.", "The bands are r²SCAN's, corrected by a fit to HSE06's own levels at 90 k-points. Near the edges the fit misses a point that is left out of it by about 8 meV, on average.", "The bands have an overlap of 2.23 eV, against an overlap of 1.91 eV in r²SCAN. A narrow gap or an overlap can change much with the method, and these results with it. The 4f electrons of Er are held in the core. That leaves out their moments, which would scatter the carriers, and their levels, which may lie in the gap and trap them.", "Within 0.3 eV of their bottom, the conduction bands have minima at a point near k = (0.41, 0.01, 0.13) (4 valleys), at a point near k = (0.44, 0.21, 0.17) (8 valleys, 0.08 eV higher) and at a point near k = (0.55, 0.01, 0.29) (4 valleys, 0.17 eV higher). Here k is in the reciprocal axes of the conventional cell. Valleys with a barrier of under 15 meV between them count as one.", "These bands leave out spin–orbit coupling, which our DFT code can't give with the PAW files that we made to hold 4f in the core. It would change the coefficient wherever it splits or moves a band's edge. In VASP's r²SCAN, the bands have an overlap of 1.88 eV with it, and an overlap of 1.82 eV without.", "BoltzTraP2 interpolated the bands from 843 k-points that symmetry leaves distinct, and misses further points in and around the overlap by about 13 meV.", "If the real crystal has a gap, even HSE06 may leave it too narrow or closed, since the structure was relaxed without one, which can move the bonds that set it.", "The undoped crystal's own electrons and holes change the coefficient by 10 μV/K or more up to 10²¹ per cm³ at 300 K, up to 10²¹ at 600 K and up to 10²¹ at 900 K, and the second set's often at heavier doping and lower temperature too. Those values, of which some even have their sign reversed, hang on the overlap, and on giving electrons and holes the same relaxation time.", "The undoped values hang on the overlap, and the coefficient above all on the assumption that electrons and holes have the same relaxation time. At 300 and 600 K the two sets disagree even in its sign, so the bands alone don't settle it.", "No doping that was calculated gives the coefficient the carriers' own sign, so they have no power factor."]}, "run_times": {"this_property": ["Our DFT code, r²SCAN single point with band energies, 6 runs (6 atoms, 400 k-points): from 9 s (bands at 70 k-points) to 23 s (bands at 256 k-points) on 4 vCPUs (AMD EPYC), summing to 73 s.", "Our DFT code, r²SCAN single point with band energies, 2 runs (6 atoms, 400 k-points): 8 s (bands at 286 k-points) and 8 s (bands at 262 k-points) on 16 vCPUs (AMD EPYC).", "Gaussian-process model of a hybrid's correction to the bands, 4 runs: 1 s each on 4 vCPUs (AMD EPYC), summing to 4 s.", "Our DFT code, HSE06 single point with band energies, 3 runs (6 atoms, 72 k-points, light settings): from 95 s to 2.5 min (both of those: bands at 20 k-points) on 16 vCPUs (AMD EPYC), summing to 6.4 min.", "BoltzTraP2, band interpolation and Boltzmann transport (6 atoms, 12 bands, 843 irreducible k-points): 36 s on 4 vCPUs (AMD EPYC).", "BoltzTraP2, band interpolation and search for valleys (6 atoms, 12 bands, 843 irreducible k-points): 26 s on 4 vCPUs (AMD EPYC).", "Together these used 1.9 vCPU-hours."]}}